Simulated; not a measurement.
{"formula": "SrMg2As2", "space_group": "P-3m1", "property": "point defect", "of": {"defect": "Li on Sr's site"}, "method": {"name": "HSE06 supercell at one k-point, with the atoms held where r²SCAN+rVV10 left them after a search in PBEsol, and corrected for its size", "program": "VASP 6.6.1, with our DFT code for the band gap and the permittivities, and pydefect 0.10.1 for the correction"}, "notes": ["Charges from +1 to −1 were calculated, in a supercell of 50 atoms whose images lie 10.6 Å apart. There, at one mean-value k-point, away from Γ, VASP relaxed nine defect structures with PBEsol, and then, with r²SCAN+rVV10, the best at each charge that the defect held. A relaxation stops, often at its first step in the second functional, once it is predicted to gain under 4 meV more in the first or 8 meV in the second, and that gain is counted. One that runs out of steps may have up to 50 meV left. The size correction (after Kumagai and Oba) uses a static permittivity of 12.4 to 14.2 by axis.", "Only the nearest neighbours are listed, so longer bonds may be left out.", "A shallow level's depth isn't the hybrid's own, since the model takes its mass and permittivity from the study in r²SCAN.", "The remaining notes are on the crystal's structure and ground state.", "The gap in r²SCAN+rVV10 is typically 20 to 30% too narrow, by our tests."], "caution": "Some of these results are doubtful; see the notes after them.", "structure": {"cell": {"a": 4.401, "c": 7.385}, "sites": [["Sr", "1a", 0, 0, 0], ["Mg", "2d", "1/3", "2/3", 0.3715], ["As", "2d", "1/3", "2/3", 0.738]], "relaxed_in": "r²SCAN+rVV10", "starting_structure": "a calculated one from the Materials Project"}, "values": {"host_band_gap_eV": 1.95, "stable_charges": [0, -1], "transition_levels": [{"charges": "0/-1", "above_valence_band_eV": 0.05, "below_conduction_band_eV": 1.9, "kind": "shallow acceptor"}]}, "ground_state": {"method": "r²SCAN+rVV10", "program": "our DFT code", "energy_above_hull_meV_per_atom": 0, "magnetic_order": "none"}, "notes_on_the_results": {"notes": ["VASP then ran HSE06 on two of the defect's structures and on the perfect cell, with the atoms held. Those are the states that were stable in r²SCAN or might become so, and the hybrid hasn't tested any other charge. The valence-band top is the perfect cell's highest level, moved by r²SCAN's step from its k-point to the true top, and the gap of 2.0 eV is HSE06's by our DFT code.", "As the Fermi level rises through the gap, the defect's charge goes from 0 to −1. (0/−1) is shallow: no deeper state of its hole was found, and a hydrogen-like model with a calculated band mass of 0.62 free-electron masses binds it by roughly 0.05 eV. No positive state was found to be stable in the gap.", "Counting from the valence-band top, the study from r²SCAN+rVV10's energies, in the same gap, has (0/−1) shallow, about 0.05 eV from the valence-band top by a hydrogen-like model.", "At a charge of −1, it has 6 As at 3.16 to 3.21 Å and 6 Mg at 3.66 to 3.71 Å, where Sr had 6 As at 3.19 Å and 6 Mg at 3.74 Å.", "In HSE06 some of the charge is in a band at a charge of 0, so that state is left out.", "These further numbers aren't settled. A state at a charge of 0 isn't counted, since some of the charge is in a band. If it is counted, then by HSE06's own states, at 0 and −1, (0/−1) lies 0.14 eV above the valence-band top. The energy of so spread a hole depends on the cell. At its one k-point, the perfect crystal's highest filled level lies 0.13 eV below the valence-band top, and the hole gains up to 0.11 eV by exchange with itself."], "on_the_method": {"known_error": "Only two deep acceptors' levels were checked, which were 0.06 and 0.13 eV deeper than measured."}}, "run_times": {"this_property": ["Our DFT code, r²SCAN single point, 2 runs (5 atoms): 6 s (75 k-points) and 7 s (375 k-points) on 4 vCPUs (AMD EPYC).", "Our DFT code, r²SCAN single point with band energies, 2 runs (5 atoms, 75 k-points): 7 s (bands at 25 k-points) and 9 s (bands at 69 k-points) on 4 vCPUs (AMD EPYC).", "Our DFT code, HSE06 single point with band energies (5 atoms, 75 k-points, bands at 4 k-points): 20 s on 16 vCPUs (AMD EPYC).", "Our DFT code, r²SCAN single point with band energies (5 atoms, 196 k-points, bands at 4 k-points): 6 s on 4 vCPUs (AMD EPYC).", "Our DFT code, r²SCAN DFPT Γ-point phonons, permittivity and Born charges with their ground state (5 atoms, 144 k-points, 320-point k-mesh for the density and further k-points of its own for the field's response): 20 s on 16 vCPUs (AMD EPYC).", "pydefect, finite-size charge corrections, 9 runs: 2 to 3 s each on 4 vCPUs, summing to 19 s.", "Its runs, timed or not, include those on the perfect crystal, and the semilocal search for the defect's structures."]}}